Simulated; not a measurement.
{"formula": "LaEr3S6", "space_group": "P2_1/m", "property": "surface energy and band edges", "of": {"face": "(1 0 0)", "terminations": ["S, with Er at 0.52 Å and S at 1.27 Å beneath it as cut", "S, with Er at 0.39 Å, S at 0.80 Å and S at 1.22 Å beneath it as cut"]}, "method": {"name": "r²SCAN on a slab, with HSE06 for the band edges that are marked so", "program": "our DFT code", "known_error": "In our tests on ten faces, ionisation energies were on average 0.4 eV off in HSE06 and 0.8 in r²SCAN, and up to 1.1 and 1.7 too low (MgO), and seven faces' affinities 0.3 and 0.4 eV off on average, and up to 0.9 and 1.2; the surface energy is untested."}, "notes": ["The cut breaks 8.9 Er–S (2.69 to 2.90 Å) and 4.4 La–S (3.06 Å) bonds per nm², for the two new faces together.", "The slab's two sides differ, so its energy and stress are their means, and any pair of numbers is in the order of the terminations.", "The band edges leave out the 4f levels of Er, which may really lie in the gap and set the ionisation energy or the affinity.", "The slab is bare and stoichiometric. A learned potential (PET-OMat) chose its cut and starting positions, from which r²SCAN relaxed it, with its middle held. A reconstruction may have been missed.", "The remaining notes are on the crystal's structure and ground state.", "Er is calculated as trivalent, with its 4f electrons held in the core, so their moment and levels are left out. Its PAW file is pslibrary's, regenerated with an added f projector that was set by agreement with VASP.", "The gap in r²SCAN is typically 20 to 30% too narrow, by our tests."], "values": {"mean_surface_energy_J_per_m2": 0.83, "ionisation_energy_eV": [5.36, 5.4], "electron_affinity_eV": [4.0, 4.04], "ionisation_energy_hse06_eV": [5.7, 5.73], "electron_affinity_hse06_eV": [3.89, 3.92], "mean_tensile_surface_stress_averaged_over_directions_N_per_m": 0.0, "outer_atoms_move_out_from_slab_middle_A": [{"S": 0.03}, {"S": 0.15}]}, "structure": {"cell": {"a": 11.032, "b": 3.982, "c": 11.298, "beta": 108.88}, "sites": [["La", "2e", 0.0515, 0.25, 0.196], ["Er", "2e", 0.1613, 0.25, 0.5883], ["Er", "2e", 0.4457, 0.25, 0.3336], ["Er", "2e", 0.6786, 0.25, 0.001], ["S", "2e", 0.1219, 0.25, 0.9634], ["S", "2e", 0.3925, 0.25, 0.556], ["S", "2e", 0.4781, 0.25, 0.1111], ["S", "2e", 0.7287, 0.25, 0.7697], ["S", "2e", 0.8011, 0.25, 0.2514], ["S", "2e", 0.9179, 0.25, 0.5909]], "relaxed_in": "r²SCAN", "starting_structure": "a calculated one from the Materials Project", "slab": {"atoms": 40, "thickness_A": 20.9, "surface_cell": {"a": 3.98, "b": 11.3, "gamma": 90.0}}}, "ground_state": {"method": "r²SCAN", "program": "our DFT code", "energy_above_hull_meV_per_atom": 0, "magnetic_order_without_4f_moments": "none"}, "run_times": {"this_property": ["The learned potential PET-OMat, first guess at the structure, which DFT may not use (20 atoms): 9 s on 4 vCPUs (AMD EPYC).", "The learned potential PET-OMat, screening and relaxations of candidate slabs, 3 runs (at most 128 atoms): from 45 s (1 face) to 5.5 min (13 faces) on 16 vCPUs (AMD EPYC), summing to 7.4 min.", "Our DFT code, r²SCAN relaxation in a fixed cell, 6 runs (cell with vacuum): from 14 s (20 atoms, 10 k-points, 5 steps) to 97 s (100 atoms, 5 k-points, 7 steps) on 16 vCPUs (AMD EPYC), summing to 4.2 min.", "Our DFT code, r²SCAN single point, 7 runs: from 9 s (20 atoms, 80 k-points) to 67 s (100 atoms, 8 k-points, cell with vacuum) on 16 vCPUs (AMD EPYC), summing to 2.9 min.", "Our DFT code, r²SCAN single point, 7 runs (20 atoms): from 14 s to 28 s (both of those: 8 k-points, cell with vacuum) on 4 vCPUs (AMD EPYC), summing to 2.5 min.", "Our DFT code, r²SCAN single point with band energies, 3 runs (cell with vacuum): from 35 s (40 atoms, 12 k-points, bands at 21 k-points) to 2.2 min (100 atoms, 8 k-points, bands at 15 k-points) on 16 vCPUs (AMD EPYC), summing to 3.6 min.", "Our DFT code, r²SCAN single point with band energies, 2 runs (20 atoms, bands at 1 k-point): 15 s (18 k-points) and 25 s (48 k-points) on 4 vCPUs (AMD EPYC).", "Our DFT code, HSE06 single point, 2 runs: 5.9 min (20 atoms, 48 k-points) and 48 min (60 atoms, 5 k-points, cell with vacuum) on 32 vCPUs (AMD EPYC).", "Our DFT code, HSE06 single point, 2 runs (20 atoms, 8 k-points, cell with vacuum): 5.5 to 6.4 min each on 16 vCPUs (AMD EPYC).", "Together these used 37 vCPU-hours.", "These runs were for 3 cuts of its faces together."]}}